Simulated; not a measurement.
{"formula": "CaSn(BO3)2", "space_group": "R-3", "property": "Bader charges", "method": {"name": "r²SCAN, with Bader's analysis of the density", "program": "our DFT code", "known_error": "In our tests on over 100 crystals, our DFT code's and VASP's mean charges of an element differed by 0.01 e in the median, and by about 0.3 e at most, in perchlorates, where our DFT code's match a calculation with all the electrons."}, "notes": ["A Bader charge is not an oxidation state: in a salt it's usually smaller, and in an alloy it also counts how the atoms share the space.", "Our own script averages the atoms' charges, and gives any maximum of the density on a bond between two like atoms of a non-metal or metalloid to those atoms.", "The values leave out spin–orbit coupling.", "The remaining notes are on the crystal's structure and ground state.", "The gap in r²SCAN is typically 20 to 30% too narrow, by our tests."], "structure": {"cell": {"a": 4.867, "c": 16.107}, "sites": [["Ca", "3a", 0, 0, 0], ["Sn", "3b", 0, 0, 0.5], ["B", "6c", 0, 0, 0.2395], ["O", "18f", 0.0291, 0.733, 0.2419]], "relaxed_in": "r²SCAN", "starting_structure": "a measured one from the Crystallography Open Database"}, "values": {"mean_charges_e": {"Ca": 1.67, "Sn": 2.66, "B": 2.42, "O": -1.53}, "mean_basin_volumes_Å3": {"Ca": 11.9, "Sn": 9.6, "B": 1.5, "O": 14.3}}, "ground_state": {"method": "r²SCAN", "program": "our DFT code", "energy_above_hull_meV_per_atom": 0, "magnetic_order": "none"}, "run_times": {"this_property": ["Our DFT code, r²SCAN single point with Bader charges (10 atoms, 432 k-points): 7 s on 4 vCPUs (AMD EPYC)."]}}